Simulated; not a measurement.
{"formula": "Ti4Sn2BN", "space_group": "P-3m1", "property": "optical response and colour of a metal", "method": {"name": "r²SCAN", "program": "dft", "known_error": "In our tests on 21 metals, its reflectance near 633 nm missed the measured one by 4 percentage points in the median, but by 19 to 28 in copper, TiN and AuAl₂, and in an earlier test by 38 in VN."}, "notes": ["The spectrum is that of independent particles, without local fields or spin–orbit coupling. The free electrons' damping isn't calculated, but taken as 0.1 eV. The transitions between bands are smeared by 0.1 eV, and their lifetimes, which would smooth peaks and dips, are left out.", "A reflectance is a flat surface's at normal incidence, and the colour is that of its mirror reflection in daylight. They and ε are means over polarisations. The film is free-standing and has that mean ε, and the sunlight is AM1.5G. The sphere is far smaller than the wavelength, and a value for a range is a mean over photon energy.", "The lowest plasmon is taken as the first energy at which ε₁ rises through zero with an ε₂ under 2, or under 5 if that zero is sharp. The strongest peak of energy loss can lie far higher. Over 8 eV ε₁ often grazes zero, so the plasmon can be many eV wide, and another zero could have counted. Its energy hasn't been tested against measurement."], "structure": {"cell": {"a": 3.202, "c": 13.675}, "sites": [["Ti", "2d", "1/3", "2/3", 0.0858], ["Ti", "2d", "1/3", "2/3", 0.4244], ["Sn", "2d", "1/3", "2/3", 0.7445], ["B", "1a", 0, 0, 0], ["N", "1b", 0, 0, 0.5]], "relaxed_in": "r²SCAN", "starting_structure": "a calculated one from the Open Quantum Materials Database"}, "values": {"unscreened_plasma_energy_of_free_electrons_eV": 4.11, "least_unscreened_plasma_energy_over_polarisations_eV": 2.64, "polarisation_of_plasmon_and_onset": "across c", "lowest_plasmon_eV": 15.39, "interband_onset_eV": null, "reflectance_percent": {"450 nm": 52, "550 nm": 55, "633 nm": 53, "650 nm": 53}, "permittivity_at_633_nm": {"ε1": 6.2, "ε2": 23}, "interband_ε2": {"0.5 eV": 53, "0.75 eV": 30, "1 eV": 23, "1.25 eV": 24, "1.5 eV": 19, "2 eV": 23, "3 eV": 16, "5 eV": 10}, "colour_CIELAB": {"L*": 78, "a*": 0, "b*": 2, "C*": 2}, "sunlight_absorbed_by_an_opaque_piece_percent": 45, "daylight_through_a_10_nm_film_percent": 21, "width_of_hyperbolic_range_eV": 0.0, "absorption_of_a_small_sphere_in_water_um2_per_um3": {"400 to 700 nm": 13, "700 to 1350 nm": 5.6}, "mean_interband_ε2_from_800_to_2500_nm": 27}, "ground_state": {"method": "r²SCAN", "program": "dft", "energy_above_hull_meV_per_atom": 70, "magnetic_order": "none"}, "notes_on_the_results": {"notes": ["The free electrons' plasma energy is 4.11 eV (4.7 across c and 2.6 along c). The plasmon is given for light polarised across c, where the crystal conducts best. That polarisation's ε₁ first rises through zero at 1.55 eV, but with an ε₂ of 21 that is too damped to count as a plasmon. The lowest zero that is sharp, or has little loss, is the plasmon at 15.39 eV.", "Up to 8 eV, the mean ε₂ of the transitions between bands has a local peak of 23 at 2.1 eV. For light polarised across c, the ε₂ of the transitions between bands is already over 1 at 0.3 eV, the lowest energy that is looked at, so no onset is given. A clear window, in which it stays under 1 just above the plasmon, is looked for only where the plasmon lies under 5 eV.", "At 633 nm, depending on the polarisation, it reflects 54% across c and 51% along c, a contrast of 3 points.", "The absorption of a small sphere of it in water has no strong, clear peak between 0.5 and 5 eV, but rises to 52 μm² per μm³ by 5 eV. The sphere's plasmon needs ε₁ near −3.5 and a small ε₂.", "From 0.81 eV to 1.54 eV, ε₁ is negative for one polarisation and positive for another, and that is the widest of several such stretches. But to count as hyperbolic it has to be larger in size than ε₂ in both, and no such range is 0.05 eV wide. Within that stretch it comes nearest at 0.98 eV, where ε is −8.9 + 28i across c and 6.4 + 20i along c."]}, "run_times": {"this_property": ["r²SCAN single point with independent-particle optics (8 atoms, 784 k-points, 102 bands, k·p interpolation between the k-points): 38 s on 4 vCPUs (AMD EPYC)."]}}